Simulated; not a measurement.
{"formula": "RhF4", "space_group": "Fdd2", "property": "phonon spectrum", "method": {"name": "harmonic phonons by finite displacements in r²SCAN", "program": "The DFT code for the forces and phonopy 4.13 for the dynamical matrices, with our own scripts for the force constants, their interpolation and the sums", "known_error": "In our tests of r²SCAN on magnetic insulators, mostly with a U, the highest optical frequency at Γ, without any longitudinal shift, was typically 1% from the measured one and at worst 35% (17 crystals), and the entropy, which lacks the spins' part, up to 22% too low (4). Those tests had phonopy's usual interpolation, and not this one, which hasn't been tested against measurement. It's least sure for the softest sound waves, which it can make too stiff or too soft, and so for the displacements, above all in layers, chains or molecules."}, "notes": ["The force constants are from frozen waves at 5 distinct wavevectors, on a superlattice that is at least 10 Å across.", "The sums over the modes are given whether or not the crystal survives to each temperature, and leave out anharmonicity, thermal expansion and the spins' part.", "An instability between the calculated wavevectors could be missed, as could a weak one to a uniform strain.", "The Debye temperature is that of a Debye spectrum with the same mean frequency, and can lie far from the usual one, which rests on the sound waves.", "Wavevectors q are in the reciprocal axes of the conventional cell.", "The remaining notes are on the crystal's structure and ground state.", "r²SCAN can choose the wrong magnetic order, or give one to a crystal that really has none."], "caution": "Some of these results are doubtful; see the notes after them.", "structure": {"cell": {"a": 9.084, "b": 9.532, "c": 5.805}, "sites": [["Rh", "8a", 0, 0, 0], ["F", "16b", 0.1205, 0.0836, 0.2537], ["F", "16b", 0.1204, 0.0841, 0.789]], "relaxed_in": "r²SCAN", "starting_structure": "a calculated one from the Open Quantum Materials Database"}, "values": {"has_imaginary_modes": false, "highest_frequency_cm-1": 693, "optical_frequencies_at_gamma_cm-1": [104, 124, 140, 144, 166, 175, 194, 206, 221, 222, 242, 258, 272, 280, 314, 372, 386, 393, 413, 495, 509, 543, 544, 659, 675, 680, 683], "frequencies_at_zone_boundary_cm-1": {"q = (1/2, 1/2, 1/2)": [47, 54, 109, 117, 124, 131, 145, 158, 171, 186, 215, 224, 225, 238, 244, 266, 281, 302, 372, 390, 399, 417, 502, 522, 525, 546, 662, 673, 678, 693], "q = (1, 0, 0)": [55, 55, 109, 109, 129, 129, 139, 139, 181, 181, 212, 212, 237, 237, 261, 261, 289, 289, 373, 373, 419, 419, 519, 519, 527, 527, 666, 666, 690, 690], "q = (0, 1, 0)": [66, 66, 115, 115, 132, 132, 150, 150, 183, 183, 215, 215, 246, 246, 250, 250, 283, 283, 382, 382, 407, 407, 519, 519, 530, 530, 665, 665, 685, 685], "q = (0, 0, 1)": [84, 84, 119, 119, 124, 124, 146, 146, 172, 172, 211, 211, 231, 231, 253, 253, 291, 291, 386, 386, 401, 401, 502, 502, 544, 544, 670, 670, 685, 685]}, "dispersion_cm-1": {"(ζ, 0, 0)": {"ζ = 0": [0, 0, 0, 104, 124, 140, 144, 166, 175, 194, 206, 221, 222, 242, 258, 272, 280, 314, 372, 386, 393, 413, 495, 509, 543, 544, 659, 675, 680, 683], "ζ = 1/2*": [33, 47, 75, 104, 115, 135, 158, 161, 163, 187, 217, 222, 222, 235, 259, 273, 280, 304, 369, 381, 403, 420, 507, 510, 536, 540, 661, 673, 681, 689], "ζ = 1": [55, 55, 109, 109, 129, 129, 139, 139, 181, 181, 212, 212, 237, 237, 261, 261, 289, 289, 373, 373, 419, 419, 519, 519, 527, 527, 666, 666, 690, 690]}, "(0, ζ, 0)": {"ζ = 0": [0, 0, 0, 104, 124, 140, 144, 166, 175, 194, 206, 221, 222, 242, 258, 272, 280, 314, 372, 386, 393, 413, 495, 509, 543, 544, 659, 675, 680, 683], "ζ = 1/2*": [37, 49, 75, 114, 131, 133, 148, 165, 179, 189, 202, 223, 234, 235, 258, 271, 274, 303, 374, 390, 393, 413, 503, 515, 536, 539, 660, 671, 682, 684], "ζ = 1": [66, 66, 115, 115, 132, 132, 150, 150, 183, 183, 215, 215, 246, 246, 250, 250, 283, 283, 382, 382, 407, 407, 519, 519, 530, 530, 665, 665, 685, 685]}, "(0, 0, ζ)": {"ζ = 0": [0, 0, 0, 104, 124, 140, 144, 166, 175, 194, 206, 221, 222, 242, 258, 272, 280, 314, 372, 386, 393, 413, 495, 509, 543, 544, 659, 675, 680, 683], "ζ = 1/2*": [52, 59, 69, 121, 126, 137, 158, 160, 177, 182, 201, 214, 231, 239, 243, 272, 279, 308, 379, 393, 393, 411, 498, 508, 543, 545, 661, 677, 681, 686], "ζ = 1": [84, 84, 119, 119, 124, 124, 146, 146, 172, 172, 211, 211, 231, 231, 253, 253, 291, 291, 386, 386, 401, 401, 502, 502, 544, 544, 670, 670, 685, 685]}}, "density_of_states": {"bin_width_cm-1": 40, "percent_of_modes": [1, 6, 7, 11, 9, 12, 8, 6, 0, 8, 5, 0, 6, 7, 0, 0, 8, 6]}, "mean_frequency_cm-1": 320, "mean_frequency_by_element_cm-1": {"Rh": 263, "F": 335}, "debye_temperature_of_the_mean_frequency_K": 615, "widest_gap_cm-1": 113, "branch_groups": [{"branches": 18, "range_cm-1": [0, 314], "kinetic_energy_percent": {"F": 76, "Rh": 24}}, {"branches": 4, "range_cm-1": [369, 422], "kinetic_energy_percent": {"F": 87, "Rh": 13}}, {"branches": 4, "range_cm-1": [495, 546], "kinetic_energy_percent": {"F": 88, "Rh": 12}}, {"branches": 4, "range_cm-1": [659, 693], "kinetic_energy_percent": {"F": 82, "Rh": 18}}], "zero_point_energy_meV_per_atom": 59.6, "vibrational_free_energy_meV_per_atom": {"50 K": 59, "100 K": 57, "200 K": 46, "298 K": 27, "600 K": -70, "1000 K": -254}, "vibrational_entropy_J_per_K_mol_atoms": {"50 K": 1.9, "100 K": 6.3, "200 K": 15.2, "298 K": 22.5, "600 K": 37.8, "1000 K": 50.0}, "isochoric_heat_capacity_J_per_K_mol_atoms": {"50 K": 3.7, "100 K": 9.4, "200 K": 16.4, "298 K": 19.9, "600 K": 23.4, "1000 K": 24.4}, "isochoric_specific_heat_at_298_K_J_per_g_K": 0.556, "mean_on_site_force_constant_N_per_m": {"Rh": 667, "F": 166}, "rms_displacement_along_one_axis_at_298_K_Å": {"Rh": 0.089, "F": 0.122}, "rms_displacement_along_one_axis_at_0_K_Å": {"Rh": 0.035, "F": 0.064}, "rms_displacement_by_axis_at_298_K_Å": {"Rh": {"a": 0.084, "b": 0.081, "c": 0.1}, "F": {"a": 0.123, "b": 0.119, "c": 0.123}}}, "ground_state": {"method": "r²SCAN", "program": "dft", "energy_above_hull_meV_per_atom": 0, "magnetic_order": "ferromagnetic"}, "notes_on_the_results": {"notes": ["For the interpolation, each force constant is shared among its pair's periodic images, with weights that fall as the seventh power of their distance, and the shares are then adjusted to meet Born and Huang's conditions of rotational invariance and zero stress. That leaves the modes at the superlattice's own wavevectors as they were calculated.", "With so small a gap the electrons are smeared by 0.15 eV, as a metal's are, which can put some of them across it.", "The band gap in r²SCAN is too small for Born charges, so the LO–TO splitting is left out near Γ, and the top of each band of modes may be too low. So may the highest frequency, and any gap between the bands may be too wide or not be real.", "The zone's boundary is listed only where a wave doubles the cell. The softest mode there has 53% of its kinetic energy on Rh and 47% on F. F moves furthest.", "The forces are those of its calculated ferromagnetic order at 0 K.", "The dispersion's lines are in the reciprocal axes of the conventional cell, and run from Γ up to the wave that doubles the primitive cell. A point with * is interpolated, which is least sure for the lowest branches, and can make a real mode imaginary, or an imaginary one real. Without the LO–TO splitting, its longitudinal modes may be too low at ζ = 0, and any interpolated point is less sure.", "The remaining notes are on the crystal's structure and ground state.", "Without a U, the gap in r²SCAN of a compound with moments on an open d shell can be several times too narrow.", "The ground state leaves out spin–orbit coupling, which is strong on Rh, and can change or remove the moments, and with them the order and any gap."]}, "run_times": {"this_property": ["r²SCAN single point, 72 runs (spin-polarised): from 20 s (10 atoms, 8×8×8 k-mesh) to 90 s (20 atoms, 256 k-points) on 16 vCPUs, summing to 68 min.", "phonopy, phonon spectrum and thermal properties from given force constants (10 atoms): 2 s on 4 vCPUs (AMD EPYC).", "phonopy, phonon spectrum and thermal properties from given force constants (10 atoms): 3 s on 1 vCPU (Intel Xeon).", "phonopy, phonon density of states from given force constants (10 atoms): 1 s on 1 vCPU (Intel Xeon).", "phonopy, phonon dispersion from given force constants (10 atoms): 1 s on 1 vCPU (Intel Xeon).", "Together these used 18 vCPU-hours."]}}